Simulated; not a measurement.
{"formula": "Pt2RhO6", "space_group": "C2/m", "property": "effective masses", "method": {"name": "r²SCAN+rVV10 without spin–orbit coupling or phonons, as the bare bands' conductivity masses, averaged over each edge's carriers at 300 K", "program": "The DFT code and BoltzTraP2 26.3.1"}, "notes": ["A carrier's mass is the harmonic mean over directions.", "The distance to the next band is the least at one k-point, among the states within 0.1 eV of the edge.", "The masses are averaged over magnetic domains.", "Spin–orbit coupling on its heavy atoms can change the masses markedly.", "The moments are held in their order, which a real crystal may have lost at 300 K. Another order, even of nearly the same energy, can halve or double a heavy mass.", "The remaining notes are on the crystal's structure and ground state.", "Without a U, the gap in r²SCAN+rVV10 of a compound with moments on an open d shell can be several times too narrow.", "The magnetic orders were compared without spin–orbit coupling, which is strong on Rh, and can change which is lowest.", "r²SCAN+rVV10 can choose the wrong magnetic order, or give one to a crystal that really has none."], "caution": "Some of these results are doubtful; see the notes after them.", "values": {"electron_mass_mₑ": 3.6, "electron_masses_by_direction_mₑ": {"at 8° from [101]": 2.7, "along b": 3.3, "at 30° from c": 6.0}, "electron_mass_within_layers_mₑ": 3.0, "electron_density_of_states_mass_mₑ": 4.6, "effective_density_of_conduction_states_at_300_K_per_cm3": 2.4e+20, "distance_to_the_next_conduction_band_of_its_spin_eV": 1.62, "hole_mass_mₑ": 1.7, "hole_masses_by_direction_mₑ": {"at 15° from [101]": 0.98, "along b": 1.8, "at 26° from [10−1]": 7.5}, "hole_mass_within_layers_mₑ": 1.3, "hole_density_of_states_mass_mₑ": 2.4, "effective_density_of_valence_states_at_300_K_per_cm3": 9.3e+19, "distance_to_the_next_valence_band_of_its_spin_eV": 0.05}, "structure": {"cell": {"a": 12.315, "b": 3.095, "c": 5.501, "beta": 92.63}, "sites": [["Pt", "4i", 0.3335, 0, 0.6685], ["Rh", "2a", 0, 0, 0], ["O", "4i", 0.1604, 0, 0.0968], ["O", "4i", 0.1724, 0, 0.5687], ["O", "4i", 0.4914, 0, 0.7695]], "relaxed_in": "r²SCAN+rVV10", "starting_structure": "a calculated one from the Alexandria database"}, "ground_state": {"method": "r²SCAN+rVV10", "program": "dft", "energy_above_hull_meV_per_atom": 129, "magnetic_order": "antiferromagnetic"}, "notes_on_the_results": {"notes": ["The gap of these bands, 0.19 eV, is well under HSE06's, 1.14, but HSE06 can overstate the gaps of such compounds, so either may be the nearer.", "The real crystal may be a metal, without these band edges.", "The magnetic cell is twice as large as the crystal's primitive cell. That folds the bands, so the next band can be the same one, brought from another wavevector."], "on_the_method": {"known_error": "We have no test on magnets or on bands as narrow as its electrons', whose masses depend strongly on the functional, and whose real carriers often hop as small polarons."}}, "run_times": {"this_property": ["r²SCAN+rVV10 single point with band energies, 5 runs (18 atoms, 486 k-points, spin-polarised): from 42 s (bands at 266 k-points) to 67 s (bands at 320 k-points) on 16 vCPUs (AMD EPYC), summing to 4.4 min.", "BoltzTraP2, band interpolation and Boltzmann transport (18 atoms, 12 bands, 662 irreducible k-points): 16 s on 4 vCPUs (AMD EPYC).", "Together these used 71 vCPU-minutes."]}}